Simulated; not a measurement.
{"formula": "La6IrSe3S2", "space_group": "C2/m", "property": "relaxed structure and formation energy", "method": {"name": "r²SCAN+rVV10", "program": "dft"}, "notes": ["A learned potential took the relaxation's first steps, and DFT finished it. No distortion of lower symmetry was looked for, except any that an order of spins or orbitals brings, so the crystal may be unstable against one.", "The values with spin–orbit coupling rest on a further run, with no atom moved. All the others leave it out.", "The hull is built from a list of measured and predicted phases of these elements, in the same method. Most of those were relaxed by a learned potential and then loosely by DFT, which in a few left the potential's cell as it was.", "In our tests the cohesive energies of 22 transition metals missed by 0.4 eV per atom on average, and a compound carries its elements' errors in proportion.", "The states at the Fermi level are averaged over about 0.1 eV.", "A label such as La1 counts that element's sites, in the structure's order.", "The formation energy is relative to double hcp La, fcc Ir, trigonal Se and orthorhombic S₈.", "Our list of phases has no other structure of this formula, so none was compared."], "values": {"formation_energy_eV_per_atom": -2.086, "energy_above_hull_meV_per_atom": 7, "cohesive_energy_eV_per_atom": 6.02, "band_gap_eV": 0.0, "states_at_fermi_level_per_eV_per_atom": 0.52, "unenhanced_sommerfeld_coefficient_mJ_per_K2_per_mol_of_atoms": 1.23, "density_g_per_cm3": 6.77, "volume_Å3_per_atom": 27.1, "magnetic_order": "none", "formation_energy_with_spin_orbit_eV_per_atom": -2.08, "band_gap_with_spin_orbit_eV": 0.0, "states_at_fermi_level_with_spin_orbit_per_eV_per_atom": 0.54, "dimensions_of_bonding": 3, "is_polar": false, "nearest_neighbours_Å": {"La–Ir": 2.87, "La–S": 2.93, "La–Se": 3.04}, "neighbours": {"La1": "2 S at 2.95 Å, 1 Ir at 2.96 Å and 3 Se (1 at 3.05 and 2 at 3.07 Å)", "La2": "3 S (2 at 2.93 and 1 at 2.95 Å) and 3 Se (2 at 3.04 and 1 at 3.07 Å) [LaS₃Se₃ octahedron]", "La3": "2 Ir at 2.87 Å, 1 S at 3.01 Å and 3 Se (1 at 3.10 and 2 at 3.12 Å)", "Ir": "6 La (4 at 2.87 and 2 at 2.96 Å) [octahedron, angles 86 to 94°]", "Se1": "6 La (2 at 3.07 and 4 at 3.12 Å)", "Se2": "6 La at 3.04 to 3.10 Å", "S": "6 La (2 at 2.93, 3 at 2.95 and 1 at 3.01 Å)"}, "shortest_distances_of_other_pairs_Å": {"La–La": 3.93}, "lowest_mixture_of_other_formulas": [{"formula": "La8IrSe4S3", "space_group": "R-3m", "share_of_atoms": 0.8, "formation_energy_eV_per_atom": -2.165, "structure_is_from": "Alexandria"}, {"formula": "La6Ir2Se3S", "space_group": "C2/m", "share_of_atoms": 0.2, "formation_energy_eV_per_atom": -1.802, "structure_is_from": "Alexandria"}], "energy_above_that_mixture_meV_per_atom": 7}, "structure": {"cell": {"a": 18.658, "b": 4.194, "c": 8.556, "beta": 103.75}, "sites": [["La", "4i", 0.1634, 0, 0.0895], ["La", "4i", 0.1694, 0, 0.5746], ["La", "4i", 0.498, 0, 0.7692], ["Ir", "2a", 0, 0, 0], ["Se", "2c", 0, 0, 0.5], ["Se", "4i", 0.3315, 0, 0.1689], ["S", "4i", 0.3323, 0, 0.6655]], "relaxed_in": "r²SCAN+rVV10", "before_relaxation": {"source": "a calculated one from the Alexandria database", "space_group": "C2/m", "cell": {"a": 18.701, "b": 4.203, "c": 8.618, "beta": 103.87}, "sites": [["La", "4i", 0.1629, 0, 0.0903], ["La", "4i", 0.1699, 0, 0.5736], ["La", "4i", 0.4978, 0, 0.7666], ["Ir", "2a", 0, 0, 0], ["Se", "2c", 0, 0, 0.5], ["Se", "4i", 0.3315, 0, 0.1691], ["S", "4i", 0.3326, 0, 0.666]]}}, "notes_on_the_results": {"notes": ["Through its 3 Se and 2 S, La1 shares edges with 8 La, and corners with 9 La (La–S/Se–La 85 to 179°). Through its 3 Se and 3 S, La2 shares edges with 12 La, and corners with 6 La (La–S/Se–La 178 to 180°). Through its 3 Se and 1 S, La3 shares edges with 5 La, and corners with 10 La (La–S/Se–La 84 to 180°). That count leaves out Ir.", "No lower state came from starting with parallel or opposed spins. The first, coarse run had moments, which died in the relaxation."], "on_the_method": {"known_error": "On compounds with a large volume per atom in our tests, it missed measured formation enthalpies by 0.06 eV per atom and volumes by 1.7% on average. Its competing phases and elements may have used any of our builds. Put on one zero, their energies agreed within 0.13 meV per atom in nine of ten, but about one magnetic run in fifty ended in another state."}}, "run_times": {"relaxation_and_ground_state": ["The learned potential PET-MAD, first guess at the structure, which DFT may not use (12 atoms): 9 s on 4 vCPUs (AMD EPYC).", "r²SCAN+rVV10 single point (12 atoms, 36 k-points, spin-polarised): 29 s on 4 vCPUs (AMD EPYC).", "r²SCAN+rVV10 single point, 12 runs: from 7 s (12 atoms, 120 k-points, light settings) to 42 s (24 atoms, 60 k-points, spin-polarised, light settings) on 16 vCPUs (AMD EPYC), summing to 3.6 min.", "r²SCAN+rVV10 relaxation, 2 runs (12 atoms, 135 k-points, spin-polarised, 7 steps): 68 to 70 s each on 16 vCPUs (AMD EPYC).", "r²SCAN+rVV10 single point with band energies (12 atoms, 160 k-points, bands at 225 k-points): 24 s on 16 vCPUs (AMD EPYC).", "r²SCAN+rVV10 single point with density of states (12 atoms, 80 k-points, 640-point k-mesh for the density of states): 20 s on 16 vCPUs (AMD EPYC).", "r²SCAN+rVV10+SOC single point with density of states (12 atoms, 80 k-points, 640-point k-mesh for the density of states): 83 s on 16 vCPUs (AMD EPYC).", "Together these used 2.2 vCPU-hours."]}}